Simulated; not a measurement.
{"material": "amorphous Co₈₂Ta₁₈", "nominal_atomic_percent": {"Co": 82.0, "Ta": 18.0}, "how_its_cells_were_made": "The learned potential PET-OMat-S 1.0 cooled 4 melts of about 100 atoms (starting temperature 1800 to 2000 K) at 14 to 140 K/ps, with its pressure corrected to DFT's, to 45% of their starting temperature, and then to 300 K in a few ps. VASP, in r²SCAN at one k-point, with collinear spin from a ferromagnetic start, then relaxed each glass's atoms and volume at 0 K. So fast a quench leaves more disorder than a real glass has, and the composition may really crystallise or unmix.", "cell": "Number 3 of 4. One cell's values scatter about the glass's.", "atoms_in_the_cell": {"Co": 82, "Ta": 18}, "structure": {"method": "A learned potential's quench, relaxed in r²SCAN by VASP.", "cubic_cell_side_angstrom": 10.654, "positions_angstrom": {"Co": [[3.23, 9.92, 5.3], [9.73, 2.12, 9.85], [3.57, 1.41, 1.96], [6.03, 7.79, 3.46], [1.11, 5.66, 7.44], [2.35, 6.15, 0.6], [1.07, 8.48, 4.47], [6.38, 4.63, 9.86], [3.22, 6.04, 6.63], [10.16, 2.21, 3.46], [5.58, 0.45, 9.88], [1.44, 2.67, 9.9], [0.3, 7.51, 0.25], [7.63, 7.74, 5.17], [3.47, 1.96, 8.54], [5.19, 6.66, 9.44], [1.73, 8.08, 6.7], [7.01, 1.39, 6.13], [10.52, 3.48, 1.23], [7.6, 2.02, 3.7], [5.64, 6.35, 5.68], [4.09, 8.16, 7.09], [1.07, 1.49, 1.67], [2.2, 3.51, 7.35], [9.39, 5.47, 7.96], [9.74, 6.64, 3.98], [8.3, 5.47, 5.72], [1.62, 6.12, 4.67], [3.06, 5.37, 2.77], [8.77, 8.43, 0.49], [0.42, 0.07, 3.67], [5.88, 2.33, 8.46], [8.68, 4.29, 10.3], [1.43, 3.54, 3.37], [7.52, 5.93, 3.48], [7.95, 0.11, 0.09], [7.16, 10.18, 4.14], [4.47, 3.35, 2.76], [1.02, 1.14, 8.07], [0.32, 10.08, 0.81], [8.84, 2.93, 5.57], [2.39, 3.74, 1.11], [6.34, 8.69, 10.2], [2.07, 7.49, 2.56], [10.36, 7.11, 6.12], [9.01, 4.19, 3.33], [8.25, 8.03, 2.78], [2.34, 8.65, 0.4], [4.84, 2.59, 6.44], [10.49, 7.46, 8.62], [6.92, 5.83, 7.64], [0.95, 10.37, 5.91], [8.97, 5.98, 1.32], [9.49, 9.06, 4.71], [4.19, 8.98, 9.38], [8.22, 9.1, 8.91], [9.94, 10.51, 9.41], [1.17, 9.3, 9.1], [8.47, 7.56, 7.26], [6.71, 6.66, 1.1], [7.24, 2.36, 10.32], [2.7, 10.13, 7.66], [4.45, 10.01, 0.87], [4.83, 9.77, 3.24], [6.27, 8.15, 7.79], [9.49, 1.21, 7.28], [10.08, 9.42, 7.26], [2.33, 1.53, 4.03], [4.54, 5.13, 0.81], [10.52, 8.43, 2.4], [9.18, 0.65, 5.08], [8.65, 2.26, 1.46], [7.74, 9.82, 6.57], [7.65, 0.72, 8.49], [7.95, 6.68, 9.63], [2.83, 1.43, 6.3], [5.24, 5.6, 3.27], [2.97, 4.57, 9.5], [0.61, 2.06, 5.66], [10.52, 3.32, 7.82], [6.67, 9.27, 1.71], [5.6, 9.09, 5.49]], "Ta": [[2.58, 7.09, 9.01], [4.88, 1.22, 4.47], [7.91, 3.45, 7.84], [5.09, 0.08, 7.4], [4.6, 2.81, 10.65], [2.49, 9.88, 2.6], [6.78, 4.0, 1.81], [0.01, 4.52, 5.42], [6.15, 1.07, 1.84], [2.59, 0.45, 10.34], [4.79, 4.57, 7.77], [4.37, 7.63, 1.41], [3.67, 7.54, 4.48], [3.3, 4.03, 5.04], [6.43, 3.89, 5.0], [0.55, 5.62, 2.26], [8.93, 10.59, 2.43], [0.42, 5.05, 9.9]]}}, "density": {"method": "The volume that VASP's r²SCAN gave after the learned potential's quench.", "known_error": "Against 31 measured amorphous metals it was 3% high on average, and its root-mean-square error in a change was 9%.", "g_per_cm3": 11.1}}